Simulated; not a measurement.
{"formula": "RbGaHfSe3", "space_group": "P2_1/m", "property": "relaxed structure and formation energy", "method": {"name": "r²SCAN+rVV10", "program": "dft"}, "notes": ["DFT took every step of the relaxation. No distortion of lower symmetry was looked for, except any that an order of spins or orbitals brings, so the crystal may be unstable against one.", "The values with spin–orbit coupling rest on a further run, with no atom moved. All the others leave it out.", "The hull is built from a list of measured and predicted phases of these elements, in the same method. Most of those were relaxed by a learned potential and then loosely by DFT, which in a few left the potential's cell as it was.", "In our tests the cohesive energies of 22 transition metals missed by 0.4 eV per atom on average, and a compound carries its elements' errors in proportion.", "A label such as Se1 counts that element's sites, in the structure's order.", "Our list of phases has no other structure of this formula, so none was compared."], "caution": "Some of these results are doubtful; see the notes after them.", "values": {"formation_energy_eV_per_atom": -1.237, "energy_above_hull_meV_per_atom": 61, "cohesive_energy_eV_per_atom": 4.35, "band_gap_eV": 0.22, "gap_is_direct": false, "least_direct_gap_eV": 0.25, "density_g_per_cm3": 5.65, "volume_Å3_per_atom": 27.94, "magnetic_order": "none", "formation_energy_with_spin_orbit_eV_per_atom": -1.235, "band_gap_with_spin_orbit_eV": 0.22, "least_direct_gap_with_spin_orbit_eV": 0.26, "dimensions_of_bonding": 3, "is_polar": false, "nearest_neighbours_Å": {"Hf–Se": 2.6, "Ga–Se": 2.64, "Rb–Se": 3.42}, "neighbours": {"Rb": "7 Se at 3.42 to 3.77 Å and 3 Ga (1 at 3.52 and 2 at 3.62 Å)", "Ga": "3 Se (2 at 2.64 and 1 at 2.68 Å) and 2 Ga at 3.25 Å [GaSe₃, with angles of 93°]", "Hf": "6 Se at 2.60 to 2.73 Å [HfSe₆ octahedron, angles 85 to 94°]", "Se1": "2 Hf at 2.67 Å, 1 Ga at 2.68 Å and 2 Rb at 3.67 Å", "Se2": "3 Hf (2 at 2.71 and 1 at 2.73 Å) and 2 Rb at 3.42 Å", "Se3": "1 Hf at 2.60 Å, 2 Ga at 2.64 Å and 3 Rb (1 at 3.53 and 2 at 3.77 Å)"}, "shortest_distances_of_other_pairs_Å": {"Ga–Hf": 3.62, "Rb–Rb": 3.83, "Hf–Hf": 3.83}, "lowest_mixture_of_other_formulas": [{"formula": "RbHf4Se8", "space_group": "R-3m", "share_of_atoms": 0.403, "formation_energy_eV_per_atom": -1.562, "structure_is_from": "Alexandria"}, {"formula": "RbGaSe2", "space_group": "C2/c", "share_of_atoms": 0.388, "formation_energy_eV_per_atom": -1.147, "structure_is_from": "Alexandria"}, {"formula": "Rb2HfSe3", "space_group": "Pnma", "share_of_atoms": 0.116, "formation_energy_eV_per_atom": -1.569, "structure_is_from": "Alexandria"}, {"formula": "HfGa3", "space_group": "I4/mmm", "share_of_atoms": 0.093, "formation_energy_eV_per_atom": -0.437, "structure_is_from": "the Materials Project"}], "energy_above_that_mixture_meV_per_atom": 61, "lower_form_from_a_second_start": {"space_group": "P2_1/m", "cell": {"a": 8.67, "b": 3.808, "c": 10.741, "beta": 110.71}, "sites": [["Rb", "2e", 0.2307, 0.25, 0.2853], ["Ga", "2e", 0.1121, 0.25, 0.5609], ["Hf", "2e", 0.6344, 0.25, 0.1609], ["Se", "2e", 0.1314, 0.25, 0.8001], ["Se", "2e", 0.6006, 0.25, 0.9003], ["Se", "2e", 0.6596, 0.25, 0.4094]]}}, "structure": {"cell": {"a": 8.214, "b": 3.83, "c": 10.858, "beta": 101.03}, "sites": [["Rb", "2e", 0.2298, 0.25, 0.3122], ["Ga", "2e", 0.1082, 0.25, 0.6058], ["Hf", "2e", 0.6473, 0.25, 0.1415], ["Se", "2e", 0.1259, 0.25, 0.8551], ["Se", "2e", 0.5895, 0.25, 0.8856], ["Se", "2e", 0.6675, 0.25, 0.3836]], "relaxed_in": "r²SCAN+rVV10", "before_relaxation": {"source": "a calculated one from the Open Quantum Materials Database", "space_group": "P2_1/m", "cell": {"a": 8.529, "b": 3.878, "c": 10.925, "beta": 102.15}, "sites": [["Rb", "2e", 0.232, 0.25, 0.3057], ["Ga", "2e", 0.103, 0.25, 0.6063], ["Hf", "2e", 0.6485, 0.25, 0.1424], ["Se", "2e", 0.1334, 0.25, 0.8583], ["Se", "2e", 0.5804, 0.25, 0.8843], ["Se", "2e", 0.6762, 0.25, 0.3843]]}}, "notes_on_the_results": {"notes": ["With a gap as narrow as this crystal's, r²SCAN+rVV10 can put the wrong valley lowest, as it does in Ge.", "Through its 3 Se, Ga shares edges with 2 Hf, and corners with 2 Ga (Ga–Se–Ga 93°). Through its 6 Se, Hf shares edges with 2 Ga and 4 Hf. That count leaves out Rb.", "Started from a learned potential's guess instead, DFT relaxes the crystal into another form, with space group P2_1/m and 27.65 Å³ per atom, which is 17 meV per atom lower, and which the energy above the hull doesn't count.", "Neighbours in that form: Rb has 7 Se at 3.44 to 3.62 Å and 1 Ga at 3.46 Å. Ga has 3 Se (1 at 2.52 and 2 at 2.68 Å) and 2 Ga at 2.70 Å [GaSe₃, with angles of 90 and 96°]. Hf has 6 Se (1 at 2.60, 2 at 2.69 and 3 at 2.71 Å) [HfSe₆ octahedron]. Se1 has 1 Ga at 2.52 Å, 2 Hf at 2.71 Å and 2 Rb at 3.51 Å. Se2 has 3 Hf (2 at 2.69 and 1 at 2.71 Å) and 2 Rb at 3.44 Å. Se3 has 1 Hf at 2.60 Å, 2 Ga at 2.68 Å and 3 Rb (1 at 3.48 and 2 at 3.62 Å). The shortest Ga–Hf distance is 3.57 Å, Rb–Rb 3.81 Å and Hf–Hf 3.81 Å.", "The other values and the later notes are of the crystal, and not of that form.", "The formation energy is relative to bcc Rb, α-Ga, hcp Hf and trigonal Se.", "No moments survive from a start with parallel spins.", "The band gap is indirect, from the zone-boundary point k = (0.5, 0, −0.5) to Γ. The least direct gap lies at Γ. Here k is in the reciprocal axes of the conventional cell.", "Spin–orbit coupling changes the gap by at most a third, and on average narrows the direct gaps by under a third of the least one, so the bands are taken not to be inverted by it.", "In r²SCAN+rVV10, a gap as narrow as this crystal's is often half the real one, or less."], "on_the_method": {"known_error": "On compounds with a large volume per atom in our tests, it missed measured formation enthalpies by 0.06 eV per atom and volumes by 1.7% on average. Its competing phases and elements may have used any of our builds. Put on one zero, their energies agreed within 0.13 meV per atom in nine of ten, but about one magnetic run in fifty ended in another state."}}, "run_times": {"relaxation_and_ground_state": ["The learned potential PET-MAD, first guess at the structure, which DFT may not use (12 atoms): 9 s on 4 vCPUs (AMD EPYC).", "r²SCAN+rVV10 single point, 5 runs (12 atoms): from 8 s (36 k-points, light settings) to 12 s (36 k-points, spin-polarised, light settings) on 4 vCPUs (AMD EPYC), summing to 52 s.", "r²SCAN+rVV10 single point, 7 runs (12 atoms): from 4 s (120 k-points, light settings) to 8 s (120 k-points) on 16 vCPUs (AMD EPYC), summing to 47 s.", "r²SCAN+rVV10 relaxation, 4 runs (12 atoms): from 7 s (30 k-points, 7 steps) to 13 s (60 k-points, 9 steps) on 16 vCPUs (AMD EPYC), summing to 39 s.", "r²SCAN+rVV10 single point with band energies, 2 runs (12 atoms, 72 k-points): 5 s (bands at 33 k-points) and 12 s (bands at 139 k-points) on 16 vCPUs (AMD EPYC).", "r²SCAN+rVV10+SOC single point with band energies, 2 runs (12 atoms, 36 k-points): 9 s (bands at 12 k-points) and 13 s (with a search for the band edges over many further k-points) on 16 vCPUs (AMD EPYC).", "Together these used 37 vCPU-minutes."]}}